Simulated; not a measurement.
{"formula": "TlUCl4", "space_group": "C2/c", "property": "electric field gradients and quadrupole couplings", "method": {"name": "r²SCAN+U (U = 1 eV on uranium)", "program": "dft", "known_error": "In our tests on 74 crystals, none a known magnet or with a U, 83 quadrupole couplings lay typically 10% from the measured ones, but small ones can be far off, and in four salts with nearly degenerate d orbitals Fe's Mössbauer splittings were mostly 1.6 to 3 times too large."}, "notes": ["The gradients are for atoms at rest. Vzz is the tensor's principal value of largest size. A coupling is the size of eQVzz/h, for the isotope's tabulated quadrupole moment Q (Stone, IAEA, INDC(NDS)-0833, 2021). A site's number counts its element's sites in the structure's order.", "Spin–orbit coupling is left out, which can move the gradients at and beside Tl and U. In our tests it moved some heavy elements' by next to nothing, and Bi's in Bi₂Se₃ by over half.", "We haven't compared a gradient at Tl with measurement, so the known error doesn't cover it.", "The gradients are those of the magnetic state, whose order, uneven filling of the orbitals or slight distortion can give a site a gradient or an asymmetry that the structure's symmetry forbids. Where it makes a site's atoms differ, the largest is given. An NQR line leaves out the hyperfine field of that order, which would split it.", "The remaining notes are on the crystal's structure and ground state.", "The ground state's moments on uranium are the spins alone, without the orbital moments that spin–orbit coupling brings. The real moments on uranium, and their order, may be quite different, or they may vanish.", "The ground state's two gaps alone don't show whether spin–orbit coupling has inverted the bands.", "In our tests on UO₂, CeO₂ and CeF₃, the gap in r²SCAN+U was about 1 to 3 eV too narrow (against the measured gaps in Chen and Kaltsoyannis, J. Phys. Chem. C 126, 11426, 2022; Lukens et al., Chemical Science, 2023; and Itoh et al., Journal of Luminescence, 2009).", "r²SCAN+U can choose the wrong magnetic order, or give one to a crystal that really has none."], "caution": "The crystal's structure or ground state is in some doubt; see the notes after the results.", "values": {"sites": {"Tl": {"Vzz_1e21_V_per_m2": 5.71, "asymmetry": 0.32}, "U": {"Vzz_1e21_V_per_m2": null}, "Cl1": {"Vzz_1e21_V_per_m2": -6.04, "asymmetry": 0.55, "Vzz_axis": "at 88° to its shortest bond (to U)", "isotope": "35Cl", "quadrupole_coupling_size_MHz": 11.9, "highest_NQR_line_MHz": 6.26}, "Cl2": {"Vzz_1e21_V_per_m2": -6.48, "asymmetry": 0.38, "Vzz_axis": "at 86° to its shortest bond (to U)", "isotope": "35Cl", "quadrupole_coupling_size_MHz": 12.8, "highest_NQR_line_MHz": 6.55}}}, "structure": {"cell": {"a": 9.373, "b": 13.642, "c": 6.87, "beta": 122.33}, "sites": [["Tl", "4e", 0, 0.1387, 0.25], ["U", "4e", 0, 0.5033, 0.25], ["Cl", "8f", 0.0908, 0.3397, 0.5601], ["Cl", "8f", 0.2218, 0.0532, 0.7916]], "relaxed_in": "r²SCAN+U (U = 1 eV on uranium)", "starting_structure": "a calculated one from the Alexandria database"}, "ground_state": {"method": "r²SCAN+U", "program": "dft", "energy_above_hull_meV_per_atom": 99, "magnetic_order": "ferromagnetic", "kind_of_order_is_decided_in_this_method": false}, "notes_on_the_results": {"notes": ["In 10²¹ V/m², Vzz comes out as −9.12 (asymmetry 0.40) at U. That isn't given as a value, since the f shell may be partly filled, and this calculation can't be relied on for which of its orbitals are filled.", "By Löwdin's projections, Cl1's p orbital along the axis of Vzz holds 1.86 electrons, and the two across it 1.76 each on average; Cl2's p orbital along the axis of Vzz holds 1.87 electrons, and the two across it 1.76 each on average. These counts move charge from anions to cations, so they compare only between sites with like neighbours, and to about 0.03 electron. In our tests an imbalance of under 0.2 electron followed the gradient poorly.", "The remaining notes are on the crystal's structure and ground state.", "The magnetic order is undecided, since the lowest states are too close to rank with confidence.", "The electrons with a U may settle in several states, and this is the lowest that a search found in this cell."]}, "run_times": {"this_property": ["r²SCAN+U single point with electric field gradients (12 atoms, 128 k-points, spin-polarised): 74 s on 16 vCPUs (Intel Xeon).", "r²SCAN+U single point (12 atoms, 128 k-points, spin-polarised): 35 s on 16 vCPUs (AMD EPYC).", "Together these used 29 vCPU-minutes."]}}